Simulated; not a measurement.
{"material": "amorphous SiO₂/largely crystalline HfO₂ with an oxide layer of 75% Be and 25% Y", "family": "dipole layers between amorphous silica and largely crystalline hafnia", "design": {"dopant": "Be", "codopant": "Y", "share": 25}, "added_cations_1e14_per_cm2": {"Be": 5.44, "Y": 1.81}, "method": "Learned potentials made this structure. NEP89 quenched the two films, and PET-MAD relaxed them, and then, with every mass set to 25 u, melted the middle of the stack at 5000 K, held it at 3200 K for 4.5 ps, cooled it to 1400 K in 9 ps and then to 100 K, and relaxed it. r²SCAN in our DFT code at 500 eV (PAW, Γ point, dipole correction) then relaxed it for up to 12 steps, towards 0.12 eV/Å. Atoms tagged 0 stayed where the potentials put them, and those tagged 2 moved as one body. The undoped stacks' and crystalline oxides' values were calculated beforehand in our DFT code, with the same PAW files. A threshold shift is the vacuum step of a blank, which is the same stack with a layer of HfO₂, less this stack's.", "check_against_measurements": {"summary": "This method missed its check against measured shifts twice. At first, against the stack with no layer, only three of La, Al, Y, Mg and Sc had the right sign, where four were asked. The blank was brought in after that, and Ti, Ta, Sr and three lanthanides were tried, the last with Y standing in for them in the melt. Differences between layers were then 0.32 V off (root mean square), where 0.25 was allowed and predicting no change gives 0.44. Against the blank, ten of the 11 shifts were too negative, and two of the three measured as positive weren't reproduced. The most negative shift was about twice the largest reported for it, and for the four new elements with negative measured shifts, differences were no better than predicting none. So the check supports a large change's direction, and not its size. Most measured doses are unknown, and two values are inferred from abstracts. The other elements, and the gap, thickness and energy, are unchecked.", "properties": {"threshold shift": {"bar": "missed, with differences between layers 0.32 V off, where 0.25 was allowed and predicting no change gives 0.44, and two of three measured positive shifts not reproduced", "least_change_taken_as_resolved": "0.75 V"}}}, "limits": "There is no silicon channel, gate metal or fixed charge, and the layer was put at the interface by hand. The potentials have no explicit long-range electrostatics. PET-MAD's energies favour large dipoles more than r²SCAN's do, so it probably exaggerates differences between layers. The slab's free faces can set its gap. The melt's height is fixed by an assumed volume for each oxide, which the added thickness mostly repeats.", "zero_of_the_shifts": "The blank only adds HfO₂ to HfO₂, which should shift nothing, yet its vacuum step lies 0.26 ± 0.05 V from that of the stack with no layer, for an unknown cause. So the zero of these shifts is unsure by about that much, and those from the blank were mostly more negative than the measured ones. This layer's mean shift is negative from the blank and positive from the stack with no layer, so the calculation doesn't show which way it moves a threshold.", "cells": 128, "threshold_shift_V": {"mean": -0.084, "standard_error": 0.073}, "added_thickness_angstrom": {"mean": 1.469, "standard_error": 0.021}, "slab_gap_r2SCAN_plus_HSE06_opening_eV": {"mean": 5.021, "standard_error": 0.051}, "energy_per_cation_from_crystalline_oxide_eV": {"mean": 0.329, "standard_error": 0.03}, "single_cells_shifts_V": [0.25, 0.08, 0.47, -2.53, 0.28, 0.42, -2.33, -1.28, 0.18, -1.45, -0.72, 1.26, -0.29, -0.79, -0.01, 1.0, -0.26, -0.77, 0.38, -0.43, -1.02, 0.47, 0.2, -0.93, -0.8, 1.06, 0.14, -0.18, -0.44, 0.84, 0.37, -1.25, 0.23, -0.4, 1.32, -1.15, -1.16, -0.35, -1.49, -0.32, 0.13, 1.33, -0.14, 1.61, -1.32, 0.71, 0.68, 0.63, 0.75, 0.44, 0.5, -1.24, 0.58, 1.35, 0.24, 0.01, -0.29, -0.69, 0.32, 0.66, -0.25, -0.86, -0.46, 0.31, -0.53, 0.81, -1.03, -0.24, -1.42, -1.96, 0.75, 1.14, -0.19, 0.58, -0.32, -0.76, 1.12, 0.92, -1.15, 0.7, -0.44, 1.57, 0.08, 0.39, -0.34, -0.2, 0.33, 0.46, -0.08, -0.38, -0.83, 0.08, 0.06, -0.03, 0.36, -0.61, -0.78, 0.08, 0.42, 0.02, -1.12, -0.64, 0.09, 1.05, 0.23, 0.56, 0.07, 0.15, -0.6, -0.0, 0.41, -0.19, -0.45, -0.13, -0.06, 0.09, 0.11, -1.13, 1.06, 0.55, 0.83, -2.17, 0.33, 0.41, -2.11, -1.11, 0.48, 0.35], "report": "Means over 128 cells, each ± its standard error. Learned potentials melted, quenched and relaxed them, and r²SCAN relaxed their middles further.\nThreshold shift from the blank: −0.08 ± 0.07 V. Single cells scatter by 0.83 V, with quartiles of −0.60, +0.06 and +0.44 V.\nThat is a dipole of −0.03 ± 0.03 D for each added cation, counted positive where the hafnia's side is positive.\nFrom the stack with no layer, the shift would be +0.18 ± 0.08 V. The check against measurements didn't settle which zero is better. The two zeros give opposite signs here.\nFormal ionic charges on the same atoms, with no electronic screening, would give −0.56 ± 0.28 V from the blank.\nIn 4 of the cells, HSE06 at fixed atoms moves the shift by −0.02 ± 0.03 V. That isn't included.\nNo measured shift was compared for Be.\nMeasured with Y alone, in other stacks: −0.14 V for 0.1 nm of its oxide, and −0.22 V for 0.7 nm (Zheng et al., IEEE Transactions on Electron Devices, 2022).\nBe: effective coordination number 3.2, with Be–O bonds of 1.58 Å. Of its oxygens, 48% also bind Si and 58% Hf. Its depths have a standard deviation of 2.0 Å.\nY: effective coordination number 5.1, with Y–O bonds of 2.26 Å. Of its oxygens, 45% also bind Si and 61% Hf. Its depths have a standard deviation of 1.7 Å.\nAgainst the stack with no layer, Si–O–Si bridges change by −2.7 ± 0.2 a cell, and oxygens on just one Si by +5.6 ± 0.4. Against the blank, whose HfO₂ itself opens about two bridges, they change by −0.7 ± 0.2 and +1.5 ± 0.4.\nThickness added to the stack with no layer: +1.47 ± 0.02 Å. The melt was held 1.46 Å taller, by an assumed 20.2 Å³ for each added cation with its oxygen, so this thickness mostly repeats an input.\nGap of the whole slab: 5.02 ± 0.05 eV, against 5.09 in the blank. It is r²SCAN's mean of 3.97 eV, plus the 1.05 eV that HSE06 adds in 4 of the cells.\nIn r²SCAN the highest filled state lies 94% on O, with 29% in the two unmelted outer layers. In r²SCAN the lowest empty state lies 53% on Hf, 43% on O, with 69% in the two unmelted outer layers. A state's shares are as our DFT code divides it among the atoms, and another division would give other shares.\nEnergy to take in a cation from BeO (space group 186, relaxed in r²SCAN in VASP) and Y₂O₃ (space group 206, relaxed in r²SCAN in VASP): +0.33 ± 0.03 eV. It includes what the fast quench leaves in the glass.\nr²SCAN's root mean square force on the melted atoms was 0.17 eV/Å before it relaxed them. The largest force left in a cell has a median of 0.10 eV/Å, and is at most 0.73.", "run_times": ["melt and quench of 2 cells with the learned potential PET-MAD, 64 runs (161 atoms): 2,073 to 7,025 s each on 4 vCPUs (AMD EPYC, Intel Xeon).", "r²SCAN relaxation in our DFT code, 128 runs (161 atoms): 112 to 794 s each on 16 vCPUs (AMD EPYC, Intel Xeon).", "HSE06 single point in our DFT code, 4 runs (161 atoms): 350 to 705 s each on 16 vCPUs (AMD EPYC, Intel Xeon)."]}